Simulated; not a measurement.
{"formula": "ZrTi2Ni2Pd2As4", "space_group": "Pm", "property": "plasma frequency and Fermi velocity", "method": {"name": "r²SCAN", "program": "The DFT code and BoltzTraP2 26.3.1", "known_error": "In our tests on 28 metals, its plasma frequencies missed the measured ones by 13% in the median and were mostly too high, most of all in the magnets Fe and FeSn, at 1.7 and 2.6 times the measured."}, "notes": ["BoltzTraP2 interpolated the bands from 819 irreducible k-points. The sums over the Fermi surface are at 300 K, without spin–orbit coupling. The plasma frequency is Drude's, unscreened. All electrons are taken to have one mean free path λ, which isn't calculated. Correlations that make electrons heavier are left out."], "caution": "Some of these results are doubtful; see the notes after them.", "values": {"plasma_frequency_eV": 1.03, "rms_fermi_velocity_1e5_m_per_s": 2.03, "resistivity_times_mean_free_path_1e-16_ohm_m2": 100, "lowest_plasma_frequency_eV": 0.88, "highest_plasma_frequency_eV": 1.11, "resistivity_times_mean_free_path_along_best_axis_1e-16_ohm_m2": 84.8, "resistivity_times_mean_free_path_along_worst_axis_1e-16_ohm_m2": 149}, "structure": {"cell": {"a": 6.358, "b": 3.758, "c": 7.407, "beta": 91.71}, "sites": [["Zr", "1a", 0, 0, 0], ["Ti", "1a", 0.5018, 0, 0.1364], ["Ti", "1b", 0.9278, 0.5, 0.6333], ["Ni", "1a", 0.6009, 0, 0.7602], ["Ni", "1b", 0.3214, 0.5, 0.8754], ["Pd", "1a", 0.0986, 0, 0.3857], ["Pd", "1b", 0.8134, 0.5, 0.2577], ["As", "1a", 0.2283, 0, 0.6984], ["As", "1a", 0.6794, 0, 0.4562], ["As", "1b", 0.2412, 0.5, 0.1912], ["As", "1b", 0.6937, 0.5, 0.9276]], "relaxed_in": "r²SCAN", "starting_structure": "a calculated one from the Open Quantum Materials Database"}, "ground_state": {"method": "r²SCAN", "program": "dft", "energy_above_hull_meV_per_atom": 34, "magnetic_order": "none"}, "notes_on_the_results": {"notes": ["The plasma frequency is 1.11 eV along [101], 1.08 along b and 0.88 at 9° from [10−1], with a root mean square of 1.03. On their own k-mesh, these sums have 0.16 states per eV and atom at the Fermi level.", "The resistivity times λ is 84.8 × 10⁻¹⁶ Ω m² along b, 87.8 at 2° from [101] and 149 at 7° from [10−1], with a harmonic mean of 100.", "In this method it has few carriers, whose number rests on a slight overlap of the bands, so these figures are only rough."]}, "run_times": {"this_property": ["r²SCAN single point with band energies, 5 runs (11 atoms, 252 k-points): from 18 s (bands at 124 k-points) to 58 s (bands at 320 k-points) on 16 vCPUs, summing to 2.7 min.", "BoltzTraP2, band interpolation and Boltzmann transport, 3 runs (11 atoms, 5 bands): from 2 s (124 irreducible k-points) to 4 s (819 irreducible k-points) on 4 vCPUs (Intel Xeon), summing to 9 s.", "Together these used 44 vCPU-minutes."]}}